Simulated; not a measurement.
{"formula": "Fe2RhPd9", "space_group": "P4/mmm", "property": "magnetic ground state among collinear orders", "method": {"name": "r²SCAN", "program": "dft", "known_error": "On metals of V to Ni other than oxides and halides in our tests, it told rightly whether a magnet has a net moment or is an antiferromagnet in 82 of 96, made strong magnets' net moments 14% too large on average, and gave moments to 13 of 22 that have no magnetic order. Its competing phases and elements may have used any of our builds. Put on one zero, their energies agreed within 0.13 meV per atom in nine of ten, but about one magnetic run in fifty ended in another state."}, "notes": ["The moments are spins alone, and a site's is that within a sphere whose radius is about 0.4 of its atom's shortest bond.", "A label such as Pd1 counts that element's sites, in the structure's order.", "Moments that are too large can reverse the polarisation's sign, as they do in iron.", "r²SCAN puts the magnetic metals Cr, Fe and Co too low in energy beside many of their compounds, so one that has been made can seem unstable, most of all where that element is among its competing phases.", "In our tests r²SCAN made most magnetic metals' net moments too large, a few by over half. A weak moment can be several times too large, and even a large one may not be real."], "caution": "Some of these results are doubtful; see the notes after them.", "structure": {"cell": {"a": 3.87, "c": 11.631}, "sites": [["Fe", "2g", 0, 0, 0.3343], ["Rh", "1a", 0, 0, 0], ["Pd", "1c", 0.5, 0.5, 0], ["Pd", "2e", 0, 0.5, 0.5], ["Pd", "2h", 0.5, 0.5, 0.3349], ["Pd", "4i", 0, 0.5, 0.1706]], "relaxed_in": "r²SCAN", "starting_structure": "a calculated one from the Alexandria database"}, "values": {"magnetic_order": "ferromagnetic", "kind_of_order_is_decided_in_this_method": true, "net_moment_μB_per_formula_unit": 11.15, "magnetisation_T": 0.75, "site_moments_μB": {"Fe": 3.57, "Rh": 1.04, "Pd1": 0.36, "Pd2": 0.36, "Pd3": 0.36, "Pd4": 0.39}, "spin_polarisation_at_fermi_level_percent": -68, "list_of_orders": [{"order": "parallel spins", "energy_meV_per_magnetic_atom": 0}, {"order": "spins opposed in none of the Fe–Fe pairs at 3.87 Å, none at 5.47 Å and all at 7.78 Å", "energy_meV_per_magnetic_atom": 25}, {"order": "spins opposed in 1/5 of the Fe–Fe pairs at 3.87 Å, half at 5.47 Å and none at 7.78 Å", "energy_meV_per_magnetic_atom": 47}, {"order": "parallel spins on Fe with Rh opposed", "energy_meV_per_magnetic_atom": 51}, {"order": "spins opposed in all of the Fe–Fe pairs at 3.87 Å, none at 5.47 Å and none at 7.78 Å", "energy_meV_per_magnetic_atom": 140}]}, "ground_state": {"method": "r²SCAN", "program": "dft", "energy_above_hull_meV_per_atom": 51}, "notes_on_the_results": {"notes": ["By their coarse meshes of k-points, the list's energies can be several meV off.", "The polarisation is averaged over about 0.1 eV, and is negative since it favours the minority spin.", "This is the lowest state found from 15 collinear starts. The list's distances and energies, per Fe, are from rougher runs with fewer k-points, on the structure relaxed from parallel spins. With the two compared states relaxed and with the full k-points, the best other state lies 29 meV per Fe higher. The list leaves out further states, from +82 up.", "The ground state leaves out spin–orbit coupling, which is strong on Rh, and can change or remove the moments, and with them the order and any gap."]}}